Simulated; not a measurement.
{"formula": "MnMo2S4", "space_group": "C2/m", "property": "magnetic ordering temperature, exchange couplings and magnons", "method": {"name": "r²SCAN linear response, with a classical Monte Carlo", "program": "The DFT code and UppASD 6.0.2"}, "notes": ["These values belong to the calculated collinear order, which may well not be the real one, and another order would have others.", "The spins are turned slightly, with all the electrons free to relax, and the energy is mapped on E = −Σ J e·e over pairs of unit vectors, so a positive J favours parallel spins.", "The model leaves out anisotropy, which can hold a collinear order against a small gain.", "The Curie–Weiss temperature is much rougher than an ordering temperature, and can have the wrong sign where couplings compete.", "A coupling's neighbours are the number of such pairs that an atom of its first site has, on average.", "The remaining notes are on the crystal's structure and ground state.", "r²SCAN can choose the wrong magnetic order, or give one to a crystal that really has none."], "caution": "Some of these results are doubtful; see the notes after them.", "values": {"neel_temperature_K": null, "mean_field_temperature_K": null, "curie_weiss_temperature_K": -276, "model_keeps_the_order": false, "magnon_bandwidth_meV": null, "mean_spins_with_what_they_induce_μB": {"Mn": 4.62, "Mo": 0.45}, "chief_couplings": [{"pair": "Mo–Mo", "distance_Å": 2.82, "neighbours": 2, "spins": "half opposed", "J_meV": -22.0}, {"pair": "Mo–Mo", "distance_Å": 3.31, "neighbours": 2, "spins": "opposed", "J_meV": -18.8}, {"pair": "Mo–Mo", "distance_Å": 4.01, "neighbours": 2, "spins": "half opposed", "J_meV": 0.4}, {"pair": "Mo–Mo", "distance_Å": 5.46, "neighbours": 1, "spins": "opposed", "J_meV": -10.5}, {"pair": "Mo–Mo", "distance_Å": 5.46, "neighbours": 1, "spins": "parallel", "J_meV": 3.0}, {"pair": "Mo–Mo", "distance_Å": 8.57, "neighbours": 1, "spins": "opposed", "J_meV": -4.3}, {"pair": "Mo–Mo", "distance_Å": 8.57, "neighbours": 1, "spins": "parallel", "J_meV": 0.5}, {"pair": "Mn–Mo", "distance_Å": 3.17, "neighbours": 2, "spins": "parallel", "J_meV": -0.6}, {"pair": "Mn–Mo", "distance_Å": 4.41, "neighbours": 2, "spins": "opposed", "J_meV": -4.4}, {"pair": "Mn–Mo", "distance_Å": 4.41, "neighbours": 2, "spins": "parallel", "J_meV": 0.0}, {"pair": "Mn–Mo", "distance_Å": 4.58, "neighbours": 2, "spins": "opposed", "J_meV": -3.4}, {"pair": "Mn–Mo", "distance_Å": 4.58, "neighbours": 2, "spins": "opposed", "J_meV": 0.1}, {"pair": "Mn–Mn", "distance_Å": 3.31, "neighbours": 2, "spins": "opposed", "J_meV": -27.9}]}, "structure": {"cell": {"a": 13.276, "b": 3.305, "c": 5.936, "beta": 113.15}, "sites": [["Mn", "2a", 0, 0, 0], ["Mo", "4i", 0.2565, 0, 0.3135], ["S", "4i", 0.1127, 0, 0.4541], ["S", "4i", 0.3574, 0, 0.0163]], "relaxed_in": "r²SCAN", "starting_structure": "a guess, made by putting other elements into another crystal's structure, and relaxing or resizing it with learned potentials"}, "ground_state": {"method": "r²SCAN", "program": "dft", "energy_above_hull_meV_per_atom": 40, "magnetic_order": "antiferromagnetic"}, "notes_on_the_results": {"notes": ["In this calculation it is an insulator, with a gap of 0.37 eV. That is judged on a k-mesh, between whose points so narrow a gap may close.", "All of one atom's couplings add up to: Mn +66.2, Mo +64.0 meV. In such a sum each counts as positive where it favours this order. The model fades them out between 7 and 14 Å, and each sum is of the faded ones, though the chief couplings are given whole. Pairs that the crystal's symmetry relates have different couplings in this order, which no Heisenberg model on a rigid lattice would give. One cause may be that the order strains the cell, so that the pairs' lengths differ from those listed by up to 0.03 Å. The couplings are therefore averaged, and then add up to: Mn +56.8, Mo +38.6 meV. In the model, parallel spins lie 64 meV per spin above this order, with the structure held.", "Cooled in UppASD, the model ends in a spiral or canted state, 3.8 meV per spin below this order. That gain is 14.5% of the cooled state's energy. In that state the Mo–Mo pairs at 2.82 Å that are parallel in this order have a mean cosine of −0.03, and the Mo–Mo pairs at 2.82 Å that are opposed in this order have a mean cosine of −0.47. That is for the averaged couplings. With those that were calculated, a small turn lowers this order's energy.", "In a classical Monte Carlo (UppASD) the cooled state orders at 54 K, against 232 K in mean field. Since that state isn't the collinear order that was calculated, neither of its temperatures is given as a value. Couplings from small turns may not hold so far from the calculated order, so they suggest only that turning some spins would lower it. In one direction its order has next to no stiffness, since its layers or chains are hardly coupled or since couplings cancel, and a lone layer or chain of such spins never quite orders. So the Monte Carlo's figure is only an estimate: the temperature at which the order spreads across the finite sample that was simulated, or across one of its layers. Whether and where the real crystal orders would depend on its anisotropy and on quantum fluctuations, which are left out.", "The response is on a k-mesh of 75 points, with a smearing of 0.05 eV.", "With the same couplings, quantum spins that all had one S would have mean-field and Curie–Weiss temperatures (S + 1)/S times as large as these classical ones. But the model's moments differ in size, and if the real spins do too, no such factor holds.", "For Cr, Mn, Fe and Ni, r²SCAN's couplings are usually too strong (judging by Alaei et al., arXiv:2504.15764). Classical spins order too low, which partly hides that in the temperature.", "The remaining notes are on the crystal's structure and ground state.", "In its magnetic order, a distortion strains the crystal by up to 0.3% and shifts atoms by up to 0.01 Å, which is averaged out in the structure that is given.", "Without a U, the gap in r²SCAN of a compound with moments on an open d shell can be several times too narrow."]}, "run_times": {"this_property": ["r²SCAN single point (28 atoms, 40 k-points, spin-polarised, light settings): 14 s on 16 vCPUs (AMD EPYC).", "r²SCAN single point with exchange couplings (28 atoms, 75 k-points, spin-polarised): 26 min on 16 vCPUs (Intel Xeon).", "UppASD, classical Heisenberg Monte Carlo temperature scan with the model's ground state (12 spins and 1,760 couplings per cell, supercells of some thousands of spins): 19 min on 2 vCPUs (AMD EPYC).", "Together these used 7.8 vCPU-hours."]}}